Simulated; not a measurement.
{"formula": "Li3TcH6", "space_group": "Pnnm", "property": "electric field gradients and quadrupole couplings", "method": {"name": "r²SCAN", "program": "dft", "known_error": "In our tests on 74 crystals, 83 quadrupole couplings of various elements lay typically 10% from the measured ones, and within 25% four times in five, though small ones can be far off."}, "notes": ["The gradients are for atoms at rest. Vzz is the tensor's principal value of largest size. A coupling is the size of eQVzz/h, for the isotope's tabulated quadrupole moment Q (Stone, IAEA, INDC(NDS)-0833, 2021). A site's number counts its element's sites in the structure's order.", "Our tests had no ²H."], "caution": "Some of these results are doubtful; see the notes after them.", "structure": {"cell": {"a": 5.358, "b": 8.652, "c": 3.122}, "sites": [["Li", "2a", 0, 0, 0], ["Li", "4g", 0.3478, 0.2367, 0], ["Tc", "2c", 0, 0.5, 0], ["H", "4g", 0.0254, 0.2958, 0], ["H", "4g", 0.3073, 0.5765, 0], ["H", "4g", 0.356, 0.9337, 0]], "relaxed_in": "r²SCAN", "starting_structure": "a calculated one from the Alexandria database"}, "values": {"sites": {"Li1": {"Vzz_1e21_V_per_m2": 0.25, "asymmetry": 0.08, "Vzz_axis": "at 74° to the line to its nearest atom, an H", "isotope": "7Li", "quadrupole_coupling_size_MHz": 0.242, "highest_NQR_line_MHz": 0.121}, "Li2": {"Vzz_1e21_V_per_m2": 0.18, "asymmetry": 0.61, "Vzz_axis": "at 62° to the line to its nearest atom, an H", "isotope": "7Li", "quadrupole_coupling_size_MHz": 0.176, "highest_NQR_line_MHz": 0.093}, "Tc": {"Vzz_1e21_V_per_m2": -6.63, "asymmetry": 0.97, "isotope": "99Tc", "quadrupole_coupling_size_MHz": 20.7, "highest_NQR_line_MHz": 3.16}, "H1": {"Vzz_1e21_V_per_m2": 0.66, "asymmetry": 0.02, "isotope": "2H", "quadrupole_coupling_size_MHz": 0.046, "highest_NQR_line_MHz": 0.034}, "H2": {"Vzz_1e21_V_per_m2": 0.78, "asymmetry": 0.27, "isotope": "2H", "quadrupole_coupling_size_MHz": 0.054, "highest_NQR_line_MHz": 0.044}, "H3": {"Vzz_1e21_V_per_m2": -0.56, "asymmetry": 0.95, "isotope": "2H", "quadrupole_coupling_size_MHz": 0.039, "highest_NQR_line_MHz": 0.039}}}, "ground_state": {"method": "r²SCAN", "program": "dft", "energy_above_hull_meV_per_atom": 39, "magnetic_order": "none"}, "notes_on_the_results": {"notes": ["At Tc, H1, H2 and H3, a coarser mesh of k-points may change the gradient by up to a quarter, or by 0.04 × 10²¹ V/m² where it is small.", "Where the asymmetry is near 1, Vzz's sign and axis say little.", "The remaining notes are on the crystal's structure and ground state.", "The ground state's bands, in r²SCAN, touch or overlap only slightly, and that functional can close a real gap."]}, "run_times": {"this_property": ["r²SCAN single point with electric field gradients, 2 runs (20 atoms): 4 s (616 k-points) and 9 s (1,200 k-points) on 16 vCPUs (Intel Xeon)."]}}